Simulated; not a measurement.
{"series": "Core levels after adsorption of compounds of Mo on bare wurtzite ZnO(10-10)", "what_changes": "the ligands", "about": "These values are gathered from the members' own records, and the series may have further members that aren't given here. A pair of members is compared in the methods that have both. The methods disagree on it if two put it in opposite orders, each by more than any stated margin, and it's otherwise too close to tell if one is within that margin. Signs are counted likewise. A percentage is null where the mean size is within the margin. Agreement between methods doesn't show that they're right.", "quantities": [{"quantity": "Mo 3d5/2 binding energy from the clean face's vacuum level, in eV", "methods_and_checks": ["Plane-wave PAW DFT in VASP 6.6.1, as the difference of total energies with and without a core hole, corrected on a surface for the hole's periodic images. Each functional takes the same structure, which r²SCAN+rVV10 in our DFT code relaxed, mostly from a learned potential's proposal. Each element's binding energies are tied to one measured line, so the functionals' agreement on their size shows little, and it's their changes between members that test them. The runs have a frozen core, and on our test molecules r²SCAN's 2p shifts of Al, Si, P and S were on average 6 to 7% larger than all-electron PySCF's, by up to 0.6 eV, and some metals' were off by as large a share or more. A small shift whose initial- and final-state parts nearly cancel can be off by a larger one. A member with unlike atoms of an element gives the sort that its note names. Unless the quantity names an element, that atom can be of another element from one member to the next, as the one that binds comes first. Outside metals each face has its own zero, its vacuum level, so a change of binding energy between faces includes that of their potentials, and spectra wouldn't show it as it stands. Members can differ in their site and coverage, and their own records have the known errors."], "members": [{"member": "MoO2Cl2", "note": "3d5/2 of Mo in MoO2Cl2, bonded to 2 O and 2 Cl, and to O of the surface; its own record has a doubt; its sort is unchecked against measurements. Its energy was slow to settle, probably as electrons drifted into a level that the hole pulls down, so every functional's value may include some or all of that transfer. Its values, but for PBEsol's, are from a second start, which stops sooner, with less transfer of electrons, and where a transfer is real the first may be the better.", "HSE06": 238.51, "PBEsol": 237.03}, {"member": "MoF6", "note": "3d5/2 of Mo in MoF6, bonded to 6 F, and to O of the surface; its own record has a doubt; its sort is unchecked against measurements. Its energy was slow to settle, probably as electrons drifted into a level that the hole pulls down, so every functional's value may include some or all of that transfer. Its values, but for PBEsol's, are from a second start, which stops sooner, with less transfer of electrons, and where a transfer is real the first may be the better.", "r²SCAN": 239.05, "HSE06": 240.34, "PBEsol": 238.41}]}, {"quantity": "shift of the named atom's line from the free molecule's, in eV", "methods_and_checks": ["Plane-wave PAW DFT in VASP 6.6.1, as the difference of total energies with and without a core hole, corrected on a surface for the hole's periodic images. Each functional takes the same structure, which r²SCAN+rVV10 in our DFT code relaxed, mostly from a learned potential's proposal. Each element's binding energies are tied to one measured line, so the functionals' agreement on their size shows little, and it's their changes between members that test them. The runs have a frozen core, and on our test molecules r²SCAN's 2p shifts of Al, Si, P and S were on average 6 to 7% larger than all-electron PySCF's, by up to 0.6 eV, and some metals' were off by as large a share or more. A small shift whose initial- and final-state parts nearly cancel can be off by a larger one. A member with unlike atoms of an element gives the sort that its note names. Unless the quantity names an element, that atom can be of another element from one member to the next, as the one that binds comes first. Outside metals each face has its own zero, its vacuum level, so a change of binding energy between faces includes that of their potentials, and spectra wouldn't show it as it stands. Members can differ in their site and coverage, and their own records have the known errors."], "members": [{"member": "MoO2Cl2", "note": "3d5/2 of Mo in MoO2Cl2, bonded to 2 O and 2 Cl, and to O of the surface; counted from free MoO2Cl2's Mo bonded to 2 O and 2 Cl; its own record has a doubt; its sort is unchecked against measurements. Its energy was slow to settle, probably as electrons drifted into a level that the hole pulls down, so every functional's value may include some or all of that transfer. Its values, but for PBEsol's, are from a second start, which stops sooner, with less transfer of electrons, and where a transfer is real the first may be the better.", "HSE06": -1.76, "PBEsol": -2.11}, {"member": "MoF6", "note": "3d5/2 of Mo in MoF6, bonded to 6 F, and to O of the surface; counted from free MoF6's Mo bonded to 6 F; its own record has a doubt; its sort is unchecked against measurements. Its energy was slow to settle, probably as electrons drifted into a level that the hole pulls down, so every functional's value may include some or all of that transfer. Its values, but for PBEsol's, are from a second start, which stops sooner, with less transfer of electrons, and where a transfer is real the first may be the better.", "r²SCAN": -4.62, "HSE06": -4.49, "PBEsol": -4.5}]}, {"quantity": "shift from the substrate's own line, of a surface atom that the species has changed, in eV", "methods_and_checks": ["Plane-wave PAW DFT in VASP 6.6.1, as the difference of total energies with and without a core hole, corrected on a surface for the hole's periodic images. Each functional takes the same structure, which r²SCAN+rVV10 in our DFT code relaxed, mostly from a learned potential's proposal. Each element's binding energies are tied to one measured line, so the functionals' agreement on their size shows little, and it's their changes between members that test them. The runs have a frozen core, and on our test molecules r²SCAN's 2p shifts of Al, Si, P and S were on average 6 to 7% larger than all-electron PySCF's, by up to 0.6 eV, and some metals' were off by as large a share or more. A small shift whose initial- and final-state parts nearly cancel can be off by a larger one. A member with unlike atoms of an element gives the sort that its note names. Unless the quantity names an element, that atom can be of another element from one member to the next, as the one that binds comes first. Outside metals each face has its own zero, its vacuum level, so a change of binding energy between faces includes that of their potentials, and spectra wouldn't show it as it stands. Members can differ in their site and coverage, and their own records have the known errors."], "members": [{"member": "MoO2Cl2", "note": "2p3/2 of surface Zn bonded to 3 O, and to O of the species; its own record has a doubt; its sort is unchecked against measurements", "r²SCAN": 0.21, "HSE06": 0.22, "PBEsol": 0.22}, {"member": "MoF6", "note": "2p3/2 of surface Zn bonded to 3 O, and to F of the species; its sort is unchecked against measurements", "r²SCAN": 0.76, "HSE06": 0.85, "PBEsol": 0.68}], "agreement": {"margin": 0.1, "all methods": {"on_each_member's_sign": {"agree": 2, "disagree": 0}, "on_each_pair's_order": {"agree": 1, "disagree": 0}}, "HSE06 against r²SCAN": {"on_each_member's_sign": {"agree": 2, "disagree": 0}, "on_each_pair's_order": {"agree": 1, "disagree": 0}, "mean_difference": 0.05, "mean_absolute_difference_as_percent_of_the_mean_size": 10.3, "mean_absolute_difference_in_changes_between_members_as_percent_of_their_mean_size": 14.5}, "PBEsol against r²SCAN": {"on_each_member's_sign": {"agree": 2, "disagree": 0}, "on_each_pair's_order": {"agree": 1, "disagree": 0}, "mean_difference": -0.035, "mean_absolute_difference_as_percent_of_the_mean_size": 9.3, "mean_absolute_difference_in_changes_between_members_as_percent_of_their_mean_size": 16.4}}}]}